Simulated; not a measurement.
{"material": "amorphous Ta₂O₅", "defect": "Sn in place of Ta", "method": "These results are calculated by density functional theory, in the hybrid HSE06 unless a key names another functional. The film is modelled by 6 periodic cells, with no surface, which were chosen from 8 for a low energy and a wide gap. First the learned potential PET-MAD-S 1.6 quenched them from the melt at about 70 K/ps, with springs to keep hot anions from pairing. r²SCAN then aged each by keeping whichever of over 100 local disturbances lowered it, and r²SCAN+rVV10 relaxed it to zero stress. Plain r²SCAN then relaxed its atoms once more. Each site is a random Ta atom of a cell. The film only relaxes about the defect, and isn't melted or annealed with it, so an impurity that was there during growth may be bonded otherwise. Our plane-wave PAW DFT code relaxed each charge at fixed volume and spin, first in r²SCAN (500 eV) from distorted starts and from the neighbouring charges' structures, and then in HSE06 (450 eV) from the best of those, at Γ. Spin–orbit coupling and zero-point motion are left out. Charged cells have Kumagai and Oba's correction, and vertical levels that of Gake et al., both in our own code, with the film's dielectric constants from perturbation theory in r²SCAN, at Γ in one to three of its cells.", "known_error": "In our tests, mostly on vacancies, H and main-group guests in oxides and nitrides, a site's thermodynamic level in HSE06 moved by 0.05 eV in VASP at the same structures (root mean square), by 0.2 in a cell four times as large, and by 0.2 with 60% more starts, which moved a mean of six sites by 0.1. Most hardly moved, and a few by 1 eV or more. Those starts moved HSE06's vertical levels by 0.4 eV, and formation energies in both HSE06 and r²SCAN by 0.2, apart from two sites in Si₃N₄. Where we compared them, HSE06's gaps of such cells lay from about 1.5 eV under measured ones (SiO₂ and AlN) to about 1 over (Nb₂O₅), so whether a level near an edge is in a real film's gap isn't settled.", "check_against_measurements": "In HSE06, eleven vertical levels in amorphous oxides were 0.9 eV from measured absorption, photoemission and detrapping energies (root mean square), which misses our bar of 0.6, though an absorption also has the attraction that these leave out. The error in a change was 1.2 eV, against 2.1 for predicting none. HSE06's thermodynamic levels in two silicate glasses failed against redox potentials in melts: under 80% of pairs were in order, and changes were worse than predicting none. A melt compensates each charge and these cells don't, and the errors follow the defect's charge, by about 1 eV for each unit.", "definitions": "A level is the Fermi level at which two relaxed charges are equal in energy, whatever barrier lies between them. A vertical level keeps the atoms of its first charge, and has no attraction between electron and hole. Each method's edges are its own highest filled and lowest empty levels of the same cell with nothing added. They can be tail states, and they and the film's own traps can lie on the miscoordinated atoms that a fast quench leaves. U is the level at which a charge gains an electron less that at which it loses one. It is given only at sites where every carrier is on or beside the defect, and the spin on the Sn changes in both steps with no bond between anions made or broken, so its mean needn't be the difference of the mean levels. A carrier counts as spread if under about half of it lies in a sphere of 15 atoms' volume. So small a cell can't hold a shallow, hydrogen-like state. A state with no unpaired electron is spin-restricted. Each method has its own state of each charge, which is the lowest that it found, except that one with a spread carrier has to be 0.7 eV lower to count, and one with a carrier trapped elsewhere 0.5 eV. Charges that weren't tried can be lower, as the film itself can trap further carriers. A bond is any contact within 0.45 Å of the covalent radii's sum that no third atom bridges at over 80°. Formation energies have the Fermi level at the method's own valence edge, and exchange atoms with grey Sn and bcc Ta. They leave out what the glass itself gained, where undoing the defect shows a gain. If the Sn held all the change, its formal valence would be the charge plus 5. An atom's spin or share is that in its Voronoi cell.", "charges_tried": ["0", "−1", "−2", "−3"], "site": "6 of 6", "place_angstrom": [6.67, 10.31, 7.66], "bonds_of_the_Ta_that_was_there_in_r2scan": "O at 1.88, O at 1.89, O at 1.92, O at 1.97, O at 2.12, O at 2.13 Å", "the_host_cells_atoms_by_number_of_bonds_in_r2scan": {"O": {"2": 54, "3": 21}, "Ta": {"4": 1, "5": 9, "6": 18, "7": 2}}, "structure_before_relaxing_made_from_the_r2scan_host": {"lattice_angstrom": [[11.771, -0.259, -0.158], [-0.258, 11.714, 0.072], [-0.147, 0.063, 10.835]], "positions_angstrom": {"O1": [6.88, 5.65, 2.78], "O2": [3.8, 0.93, 8.19], "O3": [10.75, 1.14, 3.87], "O4": [6.19, 8.53, 7.12], "O5": [8.62, 11.17, 3.33], "O6": [0.07, 5.25, 7.31], "O7": [11.25, 5.93, 4.68], "O8": [5.7, 2.17, 9.89], "O9": [7.59, 6.25, 7.73], "O10": [4.79, 5.9, 7.98], "O11": [0.36, 3.97, 9.86], "O12": [8.88, 4.71, 0.42], "O13": [8.34, 9.63, 6.53], "O14": [4.68, 4.22, 3.54], "O15": [10.03, 8.7, 3.91], "O16": [6.92, 3.32, 1.42], "O17": [3.72, 3.0, 0.75], "O18": [0.02, 7.33, 10.18], "O19": [7.99, 8.76, 2.0], "O20": [2.47, 4.02, 6.28], "O21": [2.38, 10.32, 9.46], "O22": [5.54, 10.63, 3.24], "O23": [1.29, 1.76, 7.26], "O24": [2.24, 11.01, 6.67], "O25": [1.93, 5.25, 3.95], "O26": [4.18, 1.75, 5.39], "O27": [5.2, 10.63, 8.81], "O28": [0.22, 9.36, 5.98], "O29": [8.71, 3.28, 3.51], "O30": [5.91, 9.42, 0.52], "O31": [2.63, 3.12, 8.89], "O32": [11.24, 0.87, 9.79], "O33": [4.19, 6.58, 5.5], "O34": [7.0, 7.18, 4.82], "O35": [10.67, 11.43, 1.7], "O36": [6.95, 1.12, 4.34], "O37": [3.32, 9.97, 1.47], "O38": [2.08, 2.46, 3.25], "O39": [4.24, 0.28, 0.14], "O40": [1.94, 1.11, 10.06], "O41": [7.75, 3.27, 7.35], "O42": [1.88, 0.48, 1.67], "O43": [-0.07, 3.37, 5.35], "O44": [5.27, 11.01, 6.23], "O45": [9.28, 1.61, 5.73], "O46": [8.77, 1.92, 9.84], "O47": [9.37, 9.86, 0.3], "O48": [9.12, 7.62, 10.1], "O49": [10.74, 8.2, 1.55], "O50": [4.25, 6.86, 3.08], "O51": [7.81, 0.35, 7.66], "O52": [9.7, 5.87, 2.59], "O53": [6.9, 6.97, 10.6], "O54": [10.74, 9.3, 8.57], "O55": [1.86, 6.74, 6.01], "O56": [1.03, 7.52, 3.08], "O57": [8.87, 1.57, 1.63], "O58": [0.51, 10.06, 0.28], "O59": [6.21, 4.84, 5.71], "O60": [0.43, 10.75, 3.52], "O61": [9.99, 5.4, 8.98], "O62": [2.64, 8.86, 4.65], "O63": [4.86, 3.24, 7.58], "O64": [4.79, 1.31, 2.74], "O65": [1.16, 0.84, 4.98], "O66": [9.68, 7.58, 6.49], "O67": [11.65, 2.16, 1.5], "O68": [6.76, 0.35, 0.83], "O69": [10.55, 11.29, 6.5], "O70": [6.91, 4.48, 9.39], "O71": [3.49, 8.67, 7.61], "O72": [2.02, 6.32, 8.67], "O73": [3.15, 11.3, 4.21], "O74": [10.78, 2.15, 7.67], "O75": [7.52, 9.66, 9.23], "Ta76": [7.51, 8.73, 10.9], "Ta77": [8.28, 4.61, 2.24], "Ta78": [7.33, 2.0, 0.21], "Ta79": [5.55, 5.86, 4.2], "Ta80": [9.51, 9.79, 2.37], "Ta81": [8.82, 1.89, 7.7], "Ta82": [0.74, 2.27, 9.05], "Ta83": [7.74, 7.66, 6.42], "Ta84": [3.79, 2.84, 2.63], "Ta85": [1.61, 10.39, 4.97], "Ta86": [8.26, 5.8, 9.72], "Ta87": [5.14, 0.19, 4.53], "Ta88": [2.67, 7.04, 4.08], "Ta89": [10.46, 1.18, 0.57], "Ta90": [0.7, 1.01, 3.05], "Ta91": [11.39, 1.3, 5.82], "Ta92": [3.27, 2.45, 6.86], "Ta93": [0.82, 4.99, 5.5], "Ta94": [3.26, 6.86, 7.36], "Ta95": [0.15, 5.69, 9.08], "Ta96": [8.71, 1.35, 3.82], "Ta97": [3.45, 10.6, 8.03], "Ta98": [10.39, 9.36, 6.75], "Ta99": [3.81, 2.0, 9.96], "Ta100": [5.1, 10.8, 1.44], "Ta101": [10.8, 8.6, 10.43], "Ta102": [10.94, 7.14, 3.25], "Ta103": [6.14, 4.61, 7.6], "Ta104": [2.13, 10.98, 0.42], "Sn105": [6.67, 10.31, 7.66]}}, "gap_in_hse06_ev": 4.88, "gap_in_r2scan_ev": 3.79, "levels": [{"charges": "0/−1", "above_valence_edge_in_hse06_ev": 0.98, "below_conduction_edge_in_hse06_ev": 3.9, "above_valence_edge_in_r2scan_ev": 0.36, "notes_on_hse06": ["Here the spin changes on the atoms beside the Sn, and hardly on the Sn itself."]}, {"charges": "−1/−2", "above_valence_edge_in_hse06_ev": 5.01, "below_conduction_edge_in_hse06_ev": -0.13, "above_valence_edge_in_r2scan_ev": 4.12, "notes_on_hse06": ["Here it lies above the conduction edge, so charge −2 is at best metastable."]}, {"charges": "−2/−3", "above_valence_edge_in_hse06_ev": 2.85, "below_conduction_edge_in_hse06_ev": 2.03, "above_valence_edge_in_r2scan_ev": 2.15}, {"charges": "−1/−3", "above_valence_edge_in_hse06_ev": 3.93, "below_conduction_edge_in_hse06_ev": 0.95, "above_valence_edge_in_r2scan_ev": 3.13}], "vertical_levels": [{"from_charge": "0", "to_charge": "−1", "above_valence_edge_in_hse06_ev": 2.79, "below_conduction_edge_in_hse06_ev": 2.09}, {"from_charge": "−2", "to_charge": "−1", "above_valence_edge_in_hse06_ev": 3.34, "below_conduction_edge_in_hse06_ev": 1.54}, {"from_charge": "−3", "to_charge": "−2", "above_valence_edge_in_hse06_ev": 0.93, "below_conduction_edge_in_hse06_ev": 3.95}], "u_by_charge_in_hse06_ev": {"−2": -2.16}, "states_in_hse06": [{"charge": "0", "unpaired_electrons": 1, "carriers": "on or beside the defect", "lowest_of_the_charges_tried_at_fermi_levels": "below 0.98 eV", "formation_energy_in_r2scan_ev": 7.0, "bonds_of_the_added_Sn": "O at 1.96, O at 1.97, O at 2.04, O at 2.05, O at 2.08, O at 2.09 Å", "atoms_with_most_spin": [{"atom": "O75", "spin": 0.49, "from_the_added_atom_angstrom": 2.1, "bonds": "Ta at 1.96, Sn at 2.08 Å"}, {"atom": "O4", "spin": 0.48, "from_the_added_atom_angstrom": 2.0, "bonds": "Ta at 1.94, Sn at 2.04 Å"}], "other_minima": [{"uncorrected_energy_over_this_in_hse06_ev": 0.06, "unpaired_electrons": 1}, {"uncorrected_energy_over_this_in_hse06_ev": 0.73, "unpaired_electrons": 1}], "unpaired_electrons_tried_in_either_method": [1], "starts": {"HSE06": 3, "r²SCAN": 9}, "largest_force_ev_per_angstrom": 0.04, "relaxed_positions_of_atoms_that_moved_over_0.15_angstrom": {"O4": [6.28, 8.44, 7.41], "O22": [5.5, 10.71, 3.09], "O44": [5.34, 10.98, 6.06], "O48": [9.15, 7.49, 10.16], "O51": [7.89, 0.4, 7.8], "O64": [4.78, 1.47, 2.79], "O75": [7.56, 9.33, 9.02], "Ta100": [5.13, 10.77, 1.29], "Sn105": [6.71, 10.43, 7.48]}}, {"charge": "−1", "unpaired_electrons": 0, "lowest_of_the_charges_tried_at_fermi_levels": "above 0.98 eV and below 3.93 eV", "formation_energy_in_r2scan_ev": 7.36, "correction_included_in_hse06_ev": 0.09, "bonds_of_the_added_Sn": "O at 1.98, O at 1.99, O at 2.00, O at 2.02, O at 2.10, O at 2.11 Å", "unpaired_electrons_tried_in_either_method": [0], "starts": {"HSE06": 1, "r²SCAN": 9}, "largest_force_ev_per_angstrom": 0.016}, {"charge": "−2", "unpaired_electrons": 1, "carriers": "on or beside the defect", "formation_energy_in_r2scan_ev": 11.48, "correction_included_in_hse06_ev": 0.26, "bonds_of_the_added_Sn": "O at 2.01, O at 2.05, O at 2.07, O at 2.10, O at 2.33, O at 2.44 Å", "atoms_with_most_spin": [{"atom": "Sn105", "spin": 0.41}], "other_minima": [{"uncorrected_energy_over_this_in_hse06_ev": -0.24, "unpaired_electrons": 1, "carriers": "some trapped elsewhere in the film"}], "unpaired_electrons_tried_in_either_method": [1], "starts": {"HSE06": 2, "r²SCAN": 10}, "largest_force_ev_per_angstrom": 0.04, "relaxed_positions_of_atoms_that_moved_over_0.15_angstrom": {"O13": [8.53, 9.55, 6.35], "O44": [4.81, 11.03, 6.17], "O46": [8.85, 2.08, 10.0], "O51": [7.85, 0.57, 8.06], "O60": [0.25, 10.77, 3.56], "O64": [4.77, 1.46, 2.79], "O66": [9.76, 7.49, 6.7], "O73": [3.01, 11.35, 4.08], "Ta87": [4.99, 0.21, 4.46], "Sn105": [6.74, 10.47, 7.54]}}, {"charge": "−3", "unpaired_electrons": 0, "carriers": "on or beside the defect", "lowest_of_the_charges_tried_at_fermi_levels": "above 3.93 eV", "formation_energy_in_r2scan_ev": 13.63, "correction_included_in_hse06_ev": 0.48, "bonds_of_the_added_Sn": "O at 2.03, O at 2.05, O at 2.05, O at 2.40, O at 2.48, Ta at 3.04 Å", "unpaired_electrons_tried_in_either_method": [0, 2], "starts": {"HSE06": 1, "r²SCAN": 18}, "largest_force_ev_per_angstrom": 0.026, "relaxed_positions_of_atoms_that_moved_over_0.15_angstrom": {"O1": [7.17, 5.41, 3.06], "O4": [6.48, 8.92, 7.21], "O5": [8.84, 10.9, 3.55], "O8": [5.65, 2.31, 10.01], "O9": [7.48, 6.32, 7.56], "O12": [8.28, 5.48, 0.52], "O13": [8.62, 9.71, 6.29], "O15": [10.07, 8.4, 3.78], "O19": [8.15, 8.91, 1.86], "O27": [5.24, 10.8, 8.8], "O29": [8.79, 2.97, 3.38], "O32": [11.09, 1.22, 10.0], "O34": [6.89, 7.32, 4.83], "O35": [10.71, 11.57, 1.78], "O36": [6.94, 0.91, 4.38], "O41": [7.67, 3.13, 7.19], "O44": [4.97, 11.06, 6.22], "O45": [9.24, 1.31, 5.74], "O46": [9.11, 3.12, 11.41], "O47": [9.66, 9.89, 0.3], "O48": [9.15, 7.78, 10.0], "O49": [10.85, 8.08, 1.48], "O51": [8.31, 1.57, 9.46], "O52": [10.04, 5.45, 2.39], "O53": [6.81, 7.44, 10.0], "O54": [10.94, 9.26, 8.56], "O56": [1.11, 7.37, 3.02], "O57": [8.7, 1.02, 1.71], "O66": [9.66, 7.56, 6.69], "O67": [11.74, 2.28, 1.82], "O69": [10.74, 11.26, 6.69], "O70": [7.02, 4.51, 9.25], "O75": [7.75, 10.19, 9.37], "Ta76": [7.65, 9.0, 10.72], "Ta77": [8.43, 4.39, 2.11], "Ta80": [9.75, 9.74, 2.35], "Ta81": [8.72, 1.77, 7.62], "Ta83": [7.74, 7.88, 6.39], "Ta86": [8.12, 6.06, 9.59], "Ta89": [10.45, 1.51, 0.82], "Ta96": [8.69, 1.07, 3.78], "Ta97": [3.61, 10.56, 7.97], "Ta102": [11.03, 6.91, 3.1], "Sn105": [6.9, 10.88, 7.64]}}]}